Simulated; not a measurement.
{"formula": "C16H20NiO10", "space_group": "P-1", "property": "magnetic ordering temperature, exchange couplings and magnons", "method": {"name": "r²SCAN+rVV10 fit to collinear orders' energies, with a classical Monte Carlo", "program": "The DFT code and UppASD 6.0.2", "known_error": "On insulators in our tests, it came within a quarter of the measured ordering temperature for 8 of 17, and was mostly too high."}, "notes": ["These values belong to the calculated collinear order, which may well not be the real one, and another order would have others.", "The couplings are from the energies of collinear orders, with the relaxed crystal held. 14 runs were made, in cells of up to 94 atoms. The k-meshes have 12 to 20 points.", "The model leaves out anisotropy, which can hold a collinear order against a small gain.", "The Curie–Weiss temperature is much rougher than an ordering temperature, and can have the wrong sign where couplings compete.", "A coupling's neighbours are the number of such pairs that an atom of its first site has, on average.", "With the same couplings, quantum spins S would have mean-field and Curie–Weiss temperatures (S + 1)/S times as large as these classical ones.", "For Cr, Mn, Fe and Ni, r²SCAN's couplings are about 1.2 to 2.2 times too strong (judging by Alaei et al., arXiv:2504.15764). Classical spins order too low, which partly hides that in the temperature.", "The remaining notes are on the crystal's structure and ground state.", "Without a U, the gap in r²SCAN+rVV10 of a compound with moments on an open d shell can be several times too narrow.", "r²SCAN+rVV10 can choose the wrong magnetic order, or give one to a crystal that really has none."], "caution": "Some of these results are doubtful; see the notes after them.", "values": {"curie_temperature_K": null, "mean_field_temperature_K": null, "curie_weiss_temperature_K": -3.2, "model_keeps_the_order": false, "magnon_bandwidth_meV": null, "mean_spins_with_what_they_induce_μB": {"Ni": 2.0}, "chief_couplings": [{"pair": "Ni–Ni", "distance_Å": 4.84, "neighbours": 2, "J_meV": 0.0}, {"pair": "Ni–Ni", "distance_Å": 5.52, "neighbours": 2, "J_meV": -0.02}, {"pair": "Ni–Ni", "distance_Å": 7.02, "neighbours": 2, "J_meV": -0.39}]}, "structure": {"cell": {"a": 4.836, "b": 5.519, "c": 14.979, "alpha": 86.72, "beta": 82.6, "gamma": 85.11}, "sites": [["Ni", "1a", 0, 0, 0], ["H", "2i", 0.0593, 0.6736, 0.4024], ["H", "2i", 0.087, 0.3101, 0.302], ["H", "2i", 0.258, 0.6335, 0.944], ["H", "2i", 0.227, 0.2747, 0.7204], ["H", "2i", 0.2275, 0.3009, 0.8791], ["H", "2i", 0.2821, 0.63, 0.5026], ["H", "2i", 0.346, 0.4603, 0.2283], ["H", "2i", 0.4373, 0.7216, 1.0176], ["H", "2i", 0.4438, 0.0657, 0.876], ["H", "2i", 0.437, 0.4217, 0.3749], ["C", "2i", 0.0768, 0.161, 0.6019], ["C", "2i", 0.0856, 0.9839, 0.5377], ["C", "2i", 0.0755, 0.2662, 0.1619], ["C", "2i", 0.239, 0.1342, 0.6719], ["C", "2i", 0.2356, 0.2933, 0.2407], ["C", "2i", 0.2663, 0.7756, 0.5489], ["C", "2i", 0.4191, 0.9252, 0.6807], ["C", "2i", 0.4306, 0.7448, 0.6188], ["O", "2i", 0.1423, 0.5943, 0.8421], ["O", "2i", 0.1732, 0.1072, 0.1068], ["O", "2i", 0.2506, 0.6862, 0.0062], ["O", "2i", 0.3089, 0.1659, 0.9154], ["O", "2i", 0.4282, 0.0868, 0.2489]], "relaxed_in": "r²SCAN+rVV10", "starting_structure": "a measured one from the Crystallography Open Database"}, "ground_state": {"method": "r²SCAN+rVV10", "program": "dft", "energy_above_hull_meV_per_atom": 151, "magnetic_order": "ferromagnetic", "kind_of_order_is_decided_in_this_method": false}, "notes_on_the_results": {"notes": ["They are fitted to E = −Σ J e·e over pairs of unit vectors, so a positive J favours parallel spins. There are 4 couplings, out to 15.0 Å, which take in those of longer bonds. Of the couplings, 1 is too small to tell from none, and taken as none. The fit has no separate term for one bond within that reach. The fit misses the energies by 0.00 meV per spin, where those energies span 0.83 meV per spin. One of the orders lies 0.83 meV per spin below the calculated order.", "All of one atom's couplings add up to: Ni −0.82 meV.", "Cooled in UppASD, the model ends in a spiral or canted state, 0.83 meV per spin below this order. In that state the Ni–Ni pairs at 5.52 Å that are parallel in this order have a mean cosine of −1.00, and the Ni–Ni pairs at 7.02 Å that are parallel in this order have a mean cosine of −1.00.", "In a classical Monte Carlo (UppASD) the cooled state orders at 0.75 K, against 3.2 K in mean field. Since that state isn't the collinear order that was calculated, neither of its temperatures is given as a value. In one direction its order has next to no stiffness, since its layers or chains are hardly coupled or since couplings cancel, and a lone layer or chain of such spins never quite orders. So the Monte Carlo's figure is only an estimate: the temperature at which the order spreads across the finite sample that was simulated, or across one of its layers. Whether and where the real crystal orders would depend on its anisotropy and on quantum fluctuations, which are left out.", "The remaining notes are on the crystal's structure and ground state.", "Its volume ends 6% smaller than in the measured structure from which it began. The calculation leaves out thermal and zero-point expansion.", "The magnetic order is undecided, since the lowest states are too close to rank with confidence."]}, "run_times": {"this_property": ["r²SCAN+rVV10 single point, 14 runs (94 atoms, spin-polarised): from 14 s (12 k-points) to 25 s (20 k-points) on 16 vCPUs (AMD EPYC), summing to 4.5 min.", "UppASD, classical Heisenberg Monte Carlo temperature scan with the model's ground state (1 spin and 3 couplings per cell, supercells of some thousands of spins): 39 s on 16 vCPUs (AMD EPYC).", "Together these used 83 vCPU-minutes."]}}